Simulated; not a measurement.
{"material": "amorphous Ni₆₃Ti₂₁P₁₆", "family": "amorphous metals", "design": {"base": "Ni", "second": "Ti", "second_percent": 21, "third": "P", "third_percent": 16, "fourth": null, "fourth_percent": 0}, "nominal_atomic_percent": {"Ni": 63.0, "P": 16.0, "Ti": 21.0}, "method": "One cell of this glass, which learned potentials quenched from the melt and DFT then relaxed. One cell's values scatter about the glass's. So fast a quench leaves more disorder than a real glass has, and the composition may really crystallise or unmix. VASP then calculated the cells in r²SCAN at one k-point, without spin. A cell counts as relaxed if no force is over 0.15 eV/Å. For the moduli, our DFT code relaxed the atoms of this cell further, to a tolerance of 0.01 eV/Å, in r²SCAN at one k-point, at VASP's volume and with spin treated as in VASP. No atom moved by more than 0.06 Å. Our DFT code then relaxed the atoms again under each of six strains, at ±1%. A cell gives no moduli if an atom then moves by over 0.15 Å. One k-point is coarse for a metal, so a finer mesh could move the moduli either way. The moduli are Voigt's averages, an upper bound. Neighbours are counted within the mean of their solid-angle shells (but within 0.4 Å of the sum of their covalent radii for a pair of B or P with B, Si, P or Ge), and their means are over the atoms. The mean bond length averages each kind of bond's median. The formation energy is from the elements' crystals and molecules, whose runs had their own cutoff and k-meshes, with no correction.", "check_against_measurements": {"summary": "Against measurements on amorphous metals, this method's mean error, and its root-mean-square error in a change, were: density 3% high and 9% (31 cases); Young's modulus 9% low and 17% (58 cases, and 2 with no value). Over amorphous materials of all sorts, they were 1% high and 2% for 50 bond lengths, and 1% high and 13% for 53 coordination numbers. No formation energy or thermal conductivity was compared. Magnetisations were compared almost only for alloys rich in Fe, Co and Ni. The spins start parallel, so a dilute alloy can keep a moment here and really be no ferromagnet, as Co₄₅Y₅₅ did, with 0.12 T. Moduli for which DFT relaxed the atoms under strain, as here, weren't compared with measurements. In those that were, a learned potential proposed how the atoms shift, which relaxes them less fully, and so gives stiffer values. So this record's method is probably further below measured moduli, on average, than that comparison shows.", "properties": {"density": {"bar": "missed, with an error in a change of 9%, against a bar of 5.5% and 80% for predicting no change", "least_change_taken_as_resolved": "10%"}, "Young's modulus": {"bar": "unchecked", "least_change_taken_as_resolved": "22%"}}}, "atoms_in_the_cell": {"Ni": 63, "P": 16, "Ti": 21}, "density_g_per_cm3": 7.244, "youngs_modulus_gpa": 103.324, "mean_coordination": 11.9, "mean_bond_length_angstrom": 2.557, "formation_energy_ev_per_atom": -0.471, "bulk_modulus_gpa": 181.772, "shear_modulus_gpa": 36.763, "failures": [], "structure_from_the_learned_potential": {"cubic_cell_side_angstrom": 10.579, "positions_angstrom": {"Ni": [[8.462, 3.286, 3.075], [1.543, 2.686, 7.953], [0.138, 5.33, 0.326], [6.064, 7.458, 2.915], [10.402, 4.31, 6.875], [7.254, 10.524, 10.341], [10.419, 7.37, 9.577], [4.74, 1.189, 2.254], [6.58, 8.877, 5.785], [8.935, 7.826, 5.344], [6.399, 9.99, 7.905], [2.818, 4.007, 4.431], [9.313, 10.017, 1.501], [0.989, 9.268, 0.207], [3.051, 10.126, 2.621], [10.292, 3.417, 9.418], [4.999, 3.415, 3.497], [4.083, 2.609, 0.337], [3.76, 9.712, 6.01], [5.029, 2.857, 5.915], [2.256, 7.872, 9.023], [4.283, 5.865, 3.232], [4.664, 7.679, 5.097], [2.626, 4.646, 0.346], [4.873, 0.689, 9.517], [0.308, 3.355, 3.978], [8.643, 0.133, 8.427], [6.53, 2.683, 1.5], [2.377, 4.875, 6.687], [6.135, 4.588, 7.336], [10.141, 9.366, 3.826], [7.859, 4.402, 9.039], [2.71, 2.85, 2.356], [0.192, 7.002, 3.955], [8.333, 6.0, 7.029], [0.154, 9.582, 8.596], [6.89, 6.541, 4.986], [8.554, 4.008, 0.763], [9.082, 0.927, 3.427], [10.439, 9.574, 6.263], [6.998, 0.316, 2.131], [8.934, 2.529, 5.301], [2.022, 7.909, 2.196], [3.352, 9.463, 0.106], [2.871, 7.293, 6.745], [4.05, 5.911, 8.299], [8.214, 2.144, 9.81], [1.732, 0.778, 6.229], [6.908, 4.01, 5.004], [4.016, 1.144, 7.314], [5.955, 4.6, 0.149], [6.884, 8.025, 9.389], [1.261, 1.116, 3.532], [5.777, 0.479, 5.869], [2.057, 0.982, 0.895], [6.045, 7.069, 7.182], [8.249, 0.128, 5.917], [2.486, 6.666, 4.52], [7.46, 8.423, 1.198], [8.366, 7.025, 3.063], [5.14, 9.892, 3.962], [9.779, 5.217, 2.463], [5.226, 9.373, 1.706]], "P": [[8.555, 1.706, 1.415], [4.362, 4.404, 1.674], [9.751, 5.549, 8.699], [1.891, 9.239, 7.222], [8.978, 8.959, 10.117], [10.387, 0.888, 5.141], [8.186, 3.766, 6.854], [5.45, 9.335, 10.232], [0.884, 10.058, 2.176], [2.857, 2.748, 6.279], [1.821, 2.762, 10.117], [6.045, 2.516, 9.867], [1.82, 6.849, 0.304], [3.99, 8.097, 3.077], [6.072, 6.015, 9.098], [0.961, 5.155, 5.036]], "Ti": [[0.186, 2.991, 1.604], [6.747, 1.865, 7.585], [6.703, 1.712, 4.094], [4.418, 8.636, 8.115], [8.146, 6.304, 0.16], [10.166, 7.619, 1.649], [1.625, 5.307, 8.812], [10.316, 0.86, 10.278], [7.617, 9.272, 3.698], [1.892, 9.052, 4.612], [6.794, 5.101, 2.691], [4.134, 3.408, 8.477], [9.038, 5.271, 4.774], [1.7, 5.329, 2.519], [0.391, 7.031, 6.756], [4.649, 5.344, 5.654], [9.918, 1.76, 7.492], [2.423, 0.403, 9.02], [3.671, 1.315, 4.37], [8.423, 8.475, 7.549], [4.49, 6.919, 0.571]]}}, "structure_relaxed_by_dft": {"cubic_cell_side_angstrom": 10.602, "positions_angstrom": {"Ni": [[8.459, 3.278, 3.012], [1.525, 2.726, 7.963], [0.09, 5.338, 0.304], [6.054, 7.428, 2.964], [10.416, 4.334, 6.924], [7.521, 10.547, 10.332], [10.511, 7.416, 9.607], [4.718, 1.171, 2.217], [6.523, 8.865, 5.811], [8.883, 7.852, 5.4], [6.427, 10.081, 7.836], [2.824, 3.962, 4.479], [9.389, 10.013, 1.516], [1.115, 9.303, 0.266], [3.014, 10.113, 2.566], [10.31, 3.439, 9.426], [4.975, 3.429, 3.413], [4.149, 2.675, 0.368], [3.865, 9.69, 6.228], [4.99, 2.884, 5.849], [2.324, 7.934, 9.173], [4.204, 5.871, 3.267], [4.609, 7.665, 5.096], [2.531, 4.578, 0.374], [5.046, 0.802, 9.454], [0.314, 3.317, 3.832], [8.699, 0.156, 8.321], [6.542, 2.74, 1.446], [2.419, 4.838, 6.736], [6.135, 4.573, 7.368], [10.076, 9.373, 3.914], [7.895, 4.481, 9.049], [2.662, 2.844, 2.36], [0.143, 7.023, 4.027], [8.349, 6.015, 7.032], [0.205, 9.587, 8.643], [6.884, 6.51, 5.012], [8.541, 4.011, 0.703], [9.085, 0.947, 3.376], [10.513, 9.554, 6.315], [6.976, 0.329, 2.062], [9.01, 2.551, 5.235], [1.951, 7.809, 2.375], [3.467, 9.733, 0.087], [2.981, 7.267, 6.891], [4.148, 5.853, 8.423], [8.235, 2.19, 9.718], [1.739, 0.706, 6.281], [6.906, 4.002, 5.011], [4.138, 1.15, 7.262], [5.919, 4.727, 0.135], [6.864, 8.167, 9.401], [1.242, 1.065, 3.484], [5.869, 0.492, 5.77], [1.985, 0.996, 0.899], [6.006, 7.073, 7.2], [8.314, 0.063, 5.827], [2.426, 6.593, 4.677], [7.435, 8.502, 1.233], [8.379, 7.094, 3.094], [4.963, 9.869, 4.044], [9.705, 5.233, 2.433], [5.229, 9.358, 1.821]], "P": [[8.553, 1.639, 1.304], [4.326, 4.524, 1.632], [9.804, 5.624, 8.689], [1.932, 9.19, 7.305], [9.023, 8.887, 10.183], [10.415, 0.837, 5.122], [8.226, 3.768, 6.836], [5.595, 9.543, 10.41], [0.868, 9.908, 2.293], [2.818, 2.66, 6.28], [1.856, 2.703, 10.104], [6.094, 2.701, 9.821], [1.751, 6.844, 0.392], [3.967, 8.068, 3.042], [6.212, 6.127, 9.121], [0.93, 5.064, 5.086]], "Ti": [[0.122, 2.996, 1.471], [6.751, 1.925, 7.52], [6.708, 1.747, 4.039], [4.472, 8.645, 8.359], [8.155, 6.345, 0.188], [10.161, 7.624, 1.666], [1.66, 5.376, 8.852], [10.351, 0.813, 10.21], [7.541, 9.335, 3.718], [2.033, 9.038, 4.715], [6.815, 5.118, 2.713], [4.119, 3.382, 8.446], [9.065, 5.248, 4.769], [1.587, 5.288, 2.579], [0.426, 7.055, 6.74], [4.663, 5.343, 5.664], [9.953, 1.777, 7.438], [2.5, 0.462, 8.955], [3.658, 1.317, 4.338], [8.502, 8.464, 7.632], [4.289, 6.998, 0.565]]}}, "run_times": ["tight r²SCAN relaxation in our DFT code, 6 runs (100 atoms): 29 to 71 s each on 16 vCPUs (AMD EPYC).", "r²SCAN relaxations in our DFT code at a strain of each sign, 26 runs (100 atoms): 53 to 153 s each on 16 vCPUs (AMD EPYC, Intel Xeon)."]}